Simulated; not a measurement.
{"material": "amorphous In₄₃Al₂₈Sn₂₁Zn₈ oxide", "family": "amorphous oxide semiconductors", "design": {"base": "In", "second": "Zn", "second_percent": 8, "third": "Al", "third_percent": 28, "fourth": "Sn", "fourth_percent": 21}, "nominal_atomic_percent": {"Al": 10.92, "In": 16.76, "O": 61.01, "Sn": 8.19, "Zn": 3.12}, "method": "One cell of this glass, which learned potentials quenched from the melt and DFT then relaxed. One cell's values scatter about the glass's. Springs kept the hot anions from pairing. So fast a quench leaves more disorder than a real glass has, and the composition may really crystallise or unmix. VASP then calculated the cells in r²SCAN+rVV10 at one k-point, without spin. A cell counts as relaxed if no force is over 0.15 eV/Å. A learned potential proposes how the ions follow a strain or a field, and directions in which it slides are pinned. That can leave one cell's modulus a fifth too high. The moduli are Voigt's averages, an upper bound. Neighbours are counted within 1.32 times the cation's usual distance to its three nearest anions, and their means are over the cations. The mean bond length averages each kind of bond's median. The formation energy is from the elements' crystals and molecules, whose runs had their own cutoff and k-meshes, with no correction. The electrons' responses are plain r²SCAN's. The spectrum is of independent electrons on a finer mesh, with the empty bands raised by HSE06's shift. Tauc's line is fitted where α is 30,000 to 200,000 per cm, and no gap is given where it ends well below the cells' lowest transitions. The index is at 633 nm, from ε∞ in a finite field, with that spectrum's dispersion.", "check_against_measurements": {"summary": "Against measurements on dense films and bulk glasses of oxides and oxynitrides, this method's mean error, and its root-mean-square error in a change, were: density 1% low and 5% (45 cases); Young's modulus 18% low and 21% (29 cases); index 1% high and 3% (34 cases); dielectric constant κ 3% low and 37% (76 cases); Tauc gap 13% low and 23% (31 cases, and 1 with no value). Over amorphous materials of all sorts, they were 1% high and 2% for 50 bond lengths, and 1% high and 13% for 53 coordination numbers. No formation energy or thermal conductivity was compared.", "properties": {"density": {"bar": "met", "least_change_taken_as_resolved": "12%"}, "Young's modulus": {"bar": "missed, with an error in a change of 21% (23% among films), against a bar of 11% and 64% for predicting no change", "least_change_taken_as_resolved": "26%"}, "refractive index": {"bar": "missed, with an error in a change of 4.1% among films, against a bar of 3.5% and 19% for predicting no change", "least_change_taken_as_resolved": "7%"}, "dielectric constant κ": {"bar": "missed, with an error in a change of 37% (45% among films), against a bar of 15% and 90% for predicting no change", "least_change_taken_as_resolved": "57%"}, "mean bond length": {"bar": "missed, with an error in a change of 2.7% among films, against a bar of 2% and 22% for predicting no change", "least_change_taken_as_resolved": "4%"}, "mean coordination number": {"bar": "missed, with an error in a change of 13% (15% among films), against a bar of 10% and 69% for predicting no change", "least_change_taken_as_resolved": "17%"}}}, "atoms_in_the_cell": {"Al": 11, "In": 17, "O": 62, "Sn": 8, "Zn": 4}, "density_g_per_cm3": 5.985, "youngs_modulus_gpa": 137.218, "mean_coordination": 5.45, "mean_bond_length_angstrom": 2.061, "formation_energy_ev_per_atom": -2.153, "bulk_modulus_gpa": 130.766, "shear_modulus_gpa": 51.776, "failures": [], "structure_from_the_learned_potential": {"cubic_cell_side_angstrom": 10.739, "positions_angstrom": {"Al": [[8.171, 8.169, 0.847], [7.015, 1.621, 5.155], [7.961, 10.275, 2.97], [7.934, 0.195, 10.379], [10.634, 8.867, 4.067], [4.93, 0.76, 10.704], [3.69, 2.98, 1.023], [1.08, 3.374, 6.539], [5.365, 7.094, 3.552], [4.23, 1.853, 6.806], [2.624, 7.35, 9.455]], "In": [[6.882, 2.408, 8.608], [0.171, 3.443, 1.188], [6.77, 2.04, 2.092], [10.703, 6.623, 1.666], [4.745, 4.308, 4.86], [2.428, 2.073, 3.763], [8.72, 5.304, 9.633], [3.203, 5.635, 1.6], [2.076, 1.28, 9.107], [10.547, 0.188, 1.527], [6.648, 6.966, 6.472], [10.365, 7.155, 6.955], [10.132, 1.451, 4.746], [1.324, 4.379, 9.294], [4.79, 4.898, 8.663], [4.796, 10.094, 4.329], [1.667, 10.159, 6.449]], "O": [[1.426, 10.071, 0.44], [9.715, 10.247, 3.416], [3.491, 3.63, 2.744], [2.58, 7.485, 0.535], [5.444, 5.357, 6.708], [3.701, 8.501, 8.734], [0.699, 10.668, 8.312], [3.199, 0.536, 7.39], [6.302, 3.159, 4.134], [9.927, 4.73, 2.558], [8.303, 0.303, 5.647], [4.597, 9.785, 0.646], [9.359, 8.646, 8.314], [6.876, 5.993, 4.024], [10.316, 2.324, 6.739], [4.928, 2.832, 8.085], [0.221, 4.788, 7.393], [8.246, 0.511, 1.513], [5.55, 6.782, 9.895], [6.742, 4.483, 9.571], [4.895, 1.735, 1.514], [4.53, 4.377, 0.246], [8.42, 8.002, 5.94], [7.426, 2.801, 6.536], [5.268, 10.688, 9.107], [5.462, 0.822, 5.939], [3.307, 0.187, 3.057], [7.353, 4.016, 1.693], [8.873, 3.299, 8.827], [1.273, 0.775, 4.986], [9.886, 7.394, 3.477], [9.198, 4.921, 5.138], [1.433, 8.844, 3.206], [0.995, 7.679, 8.823], [3.544, 2.784, 5.501], [5.995, 8.304, 4.728], [2.104, 4.017, 0.625], [8.093, 0.521, 8.508], [9.945, 8.34, 0.638], [7.996, 6.459, 0.558], [9.739, 0.105, 10.335], [6.338, 8.763, 7.627], [2.156, 3.002, 7.862], [10.567, 5.288, 10.626], [7.59, 8.653, 2.428], [1.649, 6.156, 2.88], [0.527, 1.852, 2.472], [3.296, 9.01, 5.69], [1.005, 3.466, 4.795], [8.544, 5.917, 7.642], [6.698, 1.485, 10.528], [0.091, 9.004, 5.805], [5.189, 6.348, 1.959], [1.166, 6.559, 5.545], [8.506, 2.311, 3.867], [6.597, 0.417, 3.636], [4.059, 6.176, 4.41], [3.99, 8.313, 3.095], [7.341, 9.234, 10.468], [0.428, 2.448, 10.007], [3.419, 1.709, 10.483], [2.895, 5.693, 8.96]], "Sn": [[5.452, 8.763, 9.746], [2.525, 7.498, 4.424], [6.238, 5.388, 0.597], [8.123, 9.718, 7.127], [8.062, 4.34, 3.587], [0.04, 9.228, 9.646], [2.905, 9.351, 1.703], [9.02, 3.995, 6.899]], "Zn": [[4.52, 9.782, 7.389], [9.93, 1.554, 8.659], [0.365, 5.213, 4.273], [8.059, 7.576, 4.05]]}}, "structure_relaxed_by_dft": {"cubic_cell_side_angstrom": 10.729, "positions_angstrom": {"Al": [[8.163, 8.16, 0.838], [7.015, 1.618, 5.148], [7.951, 10.267, 2.957], [7.931, 0.197, 10.375], [10.621, 8.86, 4.058], [4.923, 0.766, 10.698], [3.678, 2.98, 1.028], [1.068, 3.397, 6.54], [5.361, 7.079, 3.553], [4.237, 1.837, 6.799], [2.627, 7.352, 9.443]], "In": [[6.871, 2.392, 8.605], [0.167, 3.441, 1.187], [6.762, 2.042, 2.09], [10.687, 6.615, 1.662], [4.739, 4.299, 4.846], [2.428, 2.063, 3.764], [8.707, 5.296, 9.62], [3.2, 5.637, 1.602], [2.072, 1.29, 9.092], [10.554, 0.193, 1.527], [6.652, 6.946, 6.48], [10.35, 7.143, 6.944], [10.122, 1.431, 4.752], [1.318, 4.393, 9.292], [4.777, 4.88, 8.651], [4.8, 10.079, 4.32], [1.664, 10.141, 6.451]], "O": [[1.434, 10.061, 0.431], [9.701, 10.237, 3.41], [3.485, 3.63, 2.749], [2.59, 7.486, 0.528], [5.421, 5.354, 6.7], [3.695, 8.51, 8.719], [0.684, 10.665, 8.299], [3.188, 0.538, 7.381], [6.301, 3.149, 4.132], [9.91, 4.722, 2.553], [8.31, 0.31, 5.652], [4.597, 9.778, 0.64], [9.353, 8.631, 8.308], [6.867, 5.981, 4.027], [10.308, 2.334, 6.731], [4.92, 2.819, 8.079], [0.205, 4.808, 7.394], [8.242, 0.519, 1.511], [5.541, 6.78, 9.887], [6.733, 4.472, 9.557], [4.886, 1.74, 1.52], [4.525, 4.367, 0.242], [8.414, 7.995, 5.934], [7.407, 2.799, 6.531], [5.266, 10.695, 9.095], [5.472, 0.797, 5.95], [3.307, 0.181, 3.054], [7.343, 4.018, 1.689], [8.863, 3.294, 8.822], [1.274, 0.76, 4.981], [9.878, 7.383, 3.47], [9.194, 4.909, 5.134], [1.427, 8.838, 3.195], [1.0, 7.679, 8.803], [3.566, 2.754, 5.482], [5.99, 8.291, 4.728], [2.095, 4.026, 0.631], [8.087, 0.517, 8.505], [9.936, 8.331, 0.633], [7.989, 6.45, 0.555], [9.733, 0.1, 10.334], [6.338, 8.749, 7.633], [2.151, 3.021, 7.856], [10.553, 5.306, 10.61], [7.576, 8.645, 2.418], [1.644, 6.158, 2.877], [0.543, 1.851, 2.474], [3.295, 9.003, 5.683], [1.031, 3.471, 4.798], [8.504, 5.909, 7.629], [6.691, 1.484, 10.528], [0.087, 8.992, 5.796], [5.19, 6.337, 1.961], [1.171, 6.546, 5.553], [8.505, 2.309, 3.87], [6.596, 0.417, 3.642], [4.049, 6.164, 4.402], [3.988, 8.297, 3.086], [7.336, 9.229, 10.457], [0.427, 2.449, 10.006], [3.4, 1.7, 10.488], [2.896, 5.697, 8.948]], "Sn": [[5.45, 8.761, 9.722], [2.521, 7.489, 4.424], [6.228, 5.384, 0.589], [8.119, 9.707, 7.124], [8.057, 4.336, 3.582], [0.044, 9.221, 9.636], [2.906, 9.343, 1.698], [8.999, 3.991, 6.894]], "Zn": [[4.525, 9.777, 7.36], [9.924, 1.552, 8.654], [0.371, 5.205, 4.261], [8.047, 7.573, 4.043]]}}, "run_times": ["melt and quench on the learned potential PET-MAD-S 1.6 (with VASP's single points, to correct its pressure), 6 runs (100 to 103 atoms): 3,313 to 5,605 s each on 16 vCPUs (AMD EPYC).", "r²SCAN+rVV10 relaxation in VASP, 6 runs (100 to 103 atoms): 839 to 3,985 s each on 16 vCPUs (AMD EPYC, Intel Xeon).", "r²SCAN response to a field in VASP, 4 runs (100 to 103 atoms): 1,106 to 2,944 s each on 16 vCPUs (AMD EPYC, Intel Xeon).", "r²SCAN+rVV10 force constants in VASP, 4 runs (100 to 103 atoms): 1,399 to 1,808 s each on 16 vCPUs (AMD EPYC).", "r²SCAN+rVV10 elastic constants in VASP, 6 runs (100 to 103 atoms): 2,455 to 3,553 s each on 16 vCPUs (AMD EPYC).", "HSE06 levels in VASP, 4 runs (100 to 103 atoms): 179 to 409 s each on 16 vCPUs (AMD EPYC, Intel Xeon).", "r²SCAN optical spectrum in VASP, 4 runs (100 to 103 atoms): 1,106 to 2,270 s each on 16 vCPUs (AMD EPYC, Intel Xeon)."]}